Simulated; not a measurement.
{"formula": "C4N4S4Cl2", "space_group": "Pbca", "property": "band gap", "method": {"name": "HSE06, without phonons or spin–orbit coupling, but for the values that name the coupling", "program": "dft", "known_error": ""}, "notes": ["HSE06's band edges were sought on its k-mesh, at points where the ground state's bands lie at or near their edges, and where its own levels pointed to a narrower gap. So a place that symmetry doesn't fix is usually taken from those bands, and is only rough.", "Coordinates of k are in the reciprocal axes of the conventional cell."], "structure": {"cell": {"a": 5.105, "b": 13.206, "c": 14.002}, "sites": [["C", "8c", 0.0642, 0.0294, 0.1399], ["C", "8c", 0.2201, 0.55, 0.0762], ["N", "8c", 0.0552, 0.601, 0.3155], ["N", "8c", 0.0969, 0.0193, 0.5278], ["S", "8c", 0.053, 0.2153, 0.1652], ["S", "8c", 0.146, 0.6794, 0.0695], ["Cl", "8c", 0.0391, 0.093, 0.8447]], "relaxed_in": "r²SCAN+rVV10", "starting_structure": "a measured one from the Crystallography Open Database"}, "values": {"band_gap_eV": 1.77, "gap_type": "direct", "valence_top_at": "near k = (0.19, 0, 0)", "conduction_bottom_at": "near k = (0.19, 0, 0)", "least_direct_gap_eV": 1.77, "band_gap_with_spin_orbit_eV": 1.77}, "ground_state": {"method": "r²SCAN+rVV10", "program": "dft", "energy_above_hull_meV_per_atom": 308, "band_gap_eV": 1.21, "magnetic_order": "none"}, "notes_on_the_results": {"notes": ["Spin–orbit coupling doesn't change the gap in r²SCAN on this structure, and so is taken not to change HSE06's."]}, "run_times": {"this_property": ["HSE06 single point with band energies (56 atoms, 6 k-points, bands at 8 k-points): 50 s on 32 vCPUs (Intel Xeon).", "r²SCAN single point (56 atoms, 12 k-points): 24 s on 4 vCPUs (Intel Xeon).", "r²SCAN single point (56 atoms, 40 k-points): 15 s on 16 vCPUs (Intel Xeon).", "r²SCAN single point with band energies, 3 runs (56 atoms, 12 k-points): from 6 s (bands at 8 k-points) to 42 s (bands at 57 k-points) on 16 vCPUs, summing to 73 s.", "r²SCAN+SOC single point with band energies (56 atoms, 12 k-points, with a search for the band edges over many further k-points): 92 s on 16 vCPUs (Intel Xeon).", "Together these used 76 vCPU-minutes.", "Of these, the runs added for a study of the band edges with spin–orbit coupling (methods run: r²SCAN, r²SCAN+SOC) used 50 vCPU-minutes.", "A calculation may also rest on runs that weren't added for it."]}}